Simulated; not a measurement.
{"formula": "NbV6W2", "space_group": "P-1", "property": "orbital make-up of the electronic states", "method": {"name": "r²SCAN, with Löwdin's projections of the states", "program": "our DFT code", "known_error": "In our tests on 61 crystals, our DFT code and VASP agreed within 0.05 eV on a centre and 1 point on a share nine times in ten, but another choice of orbitals often changes a share by 10 to 60% of itself, and typically moves a centre by 0.1 eV, or by 0.3 for an early metal's d and 0.7 for a metal's p."}, "notes": ["Our DFT code projects the states on free atoms' orbitals, made orthogonal by Löwdin's method, and our own script averages over energy, so counts and shares are approximate.", "A shell's centre is the mean energy of the middle 80% of its filled states, over all its element's atoms, and its marks are the means around their 10% and 90% points. Its count includes its share of the bonds, so a formally empty shell has one too.", "Energies are from the Fermi level, and states are counted down to −17 eV. A shell may have gaps between its marks, so its centre is a mean and needn't be a level. Weight in a distant band can pull a mark far out, and the centre too.", "Densities of states are of both spins, and are converged to about 5%, except beside narrow peaks and in dips. Those at the Fermi level are averaged over about 0.1 eV, so beside a steep edge they take in its tail.", "The rest of the states lies in shells that aren't named, such as most elements' outer s, or in no orbital, as between the atoms. Most metals' empty p shells aren't projected on, so their neighbours' counts and shares take in part of that weight.", "These states are calculated without spin–orbit coupling, which would split W 5d.", "The remaining notes are on the crystal's structure and ground state.", "r²SCAN can give a metal moments that are too large, or that the real one lacks, and can choose the wrong order."], "values": {"filled_shells": {"Nb 4d": {"electrons_per_atom": 4.5, "centre_eV": -1.88, "lower_mark_eV": -3.4, "upper_mark_eV": -0.5}, "V 3d": {"electrons_per_atom": 3.9, "centre_eV": -1.47, "lower_mark_eV": -3.3, "upper_mark_eV": -0.3}, "W 5d": {"electrons_per_atom": 5.1, "centre_eV": -2.44, "lower_mark_eV": -4.1, "upper_mark_eV": -0.7}}, "states_at_the_fermi_level_per_eV_per_atom": 1.05, "mean_states_per_eV_per_atom_in_ranges_from_the_fermi_level": {"−1.5 to 0 eV": 1.46, "−0.3 to 0 eV": 1.11, "0 to 0.3 eV": 1.01, "0 to 1.5 eV": 0.71}, "shares_at_the_fermi_level_percent": {"V 3d": 69, "W 5d": 10, "Nb 4d": 6, "the rest": 14}, "states_at_the_fermi_level_per_eV_per_atom_of_its_element": {"Nb 4d": 0.61, "V 3d": 1.09, "W 5d": 0.49}}, "structure": {"cell": {"a": 2.721, "b": 6.639, "c": 7.441, "alpha": 79.64, "beta": 89.95, "gamma": 82.2}, "sites": [["Nb", "1a", 0, 0, 0], ["V", "2i", 0.2141, 0.3414, 0.1103], ["V", "2i", 0.3254, 0.0017, 0.6634], ["V", "2i", 0.4463, 0.6615, 0.2232], ["W", "2i", 0.1073, 0.6698, 0.5574]], "relaxed_in": "r²SCAN", "starting_structure": "a calculated one from the Alexandria database"}, "ground_state": {"method": "r²SCAN", "program": "our DFT code", "energy_above_hull_meV_per_atom": 64, "magnetic_order": "antiferromagnetic"}, "notes_on_the_results": {"notes": ["Within 1.5 eV of the Fermi level the density of states, per eV and atom and averaged over about 0.1 eV, is highest (1.65) at −0.65 eV. Within 1.5 eV of the Fermi level it is lowest (0.50) at +0.85 eV."]}, "run_times": {"this_property": ["Our DFT code, r²SCAN single point with density of states (18 atoms, 195 k-points, 1,080-point k-mesh for the density of states, spin-polarised): 5.8 min on 16 vCPUs (Intel Xeon)."]}}